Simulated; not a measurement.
{"formula": "BaSr2In", "space_group": "P4mm", "property": "magnetic ground state among collinear orders", "method": {"name": "r²SCAN", "program": "dft", "known_error": "On metals with no moment on V to Ni or in an f shell in our tests, it told rightly whether a magnet has a net moment or is an antiferromagnet in 4 of 7, gave moments to 7 of 18 that have no magnetic order, and made weak magnets' moments several times too large. Its competing phases and elements may have used any of our builds. Put on one zero, their energies agreed within 0.13 meV per atom in nine of ten, but about one magnetic run in fifty ended in another state."}, "notes": ["The moments are spins alone, and a site's is that within a sphere whose radius is about 0.4 of its atom's shortest bond.", "A label such as Sr1 counts that element's sites, in the structure's order."], "caution": "Some of these results are doubtful; see the notes after them.", "values": {"magnetic_order": "antiferromagnetic", "kind_of_order_is_decided_in_this_method": true, "net_moment_μB_per_formula_unit": 0.0, "site_moments_μB": {"Sr1": [0.04, -0.04], "In": [0.14, -0.14]}}, "structure": {"cell": {"a": 4.151, "c": 11.023}, "sites": [["Ba", "1a", 0, 0, 0], ["Sr", "1a", 0, 0, 0.3703], ["Sr", "1b", 0.5, 0.5, 0.6727], ["In", "1b", 0.5, 0.5, 0.2002]], "relaxed_in": "r²SCAN", "starting_structure": "a calculated one from the Alexandria database"}, "ground_state": {"method": "r²SCAN", "program": "dft", "energy_above_hull_meV_per_atom": 49}, "notes_on_the_results": {"notes": ["By their coarse meshes of k-points, the list's energies can be several meV off.", "Spins are parallel out to 9.28 Å, and opposed in all of the In–In pairs at 11.02 Å and in none at 11.74 Å. The spins form alternating (001) layers, 11.0 Å apart. Only some starts reach its moments, and DFT often gives such a metal moments that the real one lacks, so this one's may not be real.", "This is the lowest state found from nine collinear starts. The list's distances and energies, per In, are from rougher runs with fewer k-points, on one structure close to the final one. With the two compared states relaxed and with the full k-points, this state lies 45 meV per In below the state without moments."]}}